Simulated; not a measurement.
{"formula": "ZrO2", "space_group": "Pnma", "property": "electric field gradients and quadrupole couplings", "method": {"name": "r²SCAN", "program": "dft", "known_error": "In our tests on 74 crystals, 83 quadrupole couplings of various elements lay typically 10% from the measured ones, and within 25% four times in five, though small ones can be far off."}, "notes": ["The gradients are for atoms at rest. Vzz is the tensor's principal value of largest size. A coupling is the size of eQVzz/h, for the isotope's tabulated quadrupole moment Q (Stone, IAEA, INDC(NDS)-0833, 2021). A site's number counts its element's sites in the structure's order.", "The remaining notes are on the crystal's structure and ground state.", "The gap in r²SCAN is typically 20 to 30% too narrow, by our tests."], "caution": "Some of these results are doubtful; see the notes after them.", "structure": {"cell": {"a": 10.593, "b": 3.491, "c": 3.836}, "sites": [["Zr", "4c", 0.134, 0.25, 0.086], ["O", "4c", 0.2173, 0.25, 0.595], ["O", "4c", 0.4604, 0.25, 0.7077]], "relaxed_in": "r²SCAN", "starting_structure": "a calculated one from the Open Quantum Materials Database"}, "values": {"sites": {"Zr": {"Vzz_1e21_V_per_m2": 4.23, "asymmetry": 0.28, "isotope": "91Zr", "quadrupole_coupling_size_MHz": 18.0, "highest_NQR_line_MHz": 5.32}, "O1": {"Vzz_1e21_V_per_m2": -1.19, "asymmetry": 0.08, "Vzz_axis": "at 84° to its shortest bond (to Zr)", "isotope": "17O", "quadrupole_coupling_size_MHz": 0.739, "highest_NQR_line_MHz": 0.221}, "O2": {"Vzz_1e21_V_per_m2": -0.32, "asymmetry": 0.8, "Vzz_axis": "towards a neighbouring Zr", "isotope": "17O", "quadrupole_coupling_size_MHz": 0.199, "highest_NQR_line_MHz": 0.054}}}, "ground_state": {"method": "r²SCAN", "program": "dft", "energy_above_hull_meV_per_atom": 21, "magnetic_order": "none"}, "notes_on_the_results": {"notes": ["By Löwdin's projections, O1's p orbital along the axis of Vzz holds 1.69 electrons, and the two across it 1.67 each on average; O2's p orbital along the axis of Vzz holds 1.65 electrons, and the two across it 1.66 each on average. These counts move charge from anions to cations, so they compare only between sites with like neighbours, and to about 0.03 electron. In our tests an imbalance of under 0.2 electron followed the gradient poorly.", "Where the asymmetry is near 1, Vzz's sign and axis say little.", "The remaining notes are on the crystal's structure and ground state.", "The crystal lies 21 meV per atom above another structure of this formula, a measured one (COD 2300296) in space group P2_1/c."]}, "run_times": {"this_property": ["r²SCAN single point with electric field gradients (12 atoms, 270 k-points): 10 s on 4 vCPUs (AMD EPYC).", "r²SCAN single point (12 atoms, 270 k-points): 13 s on 4 vCPUs (AMD EPYC).", "Together these used 92 vCPU-seconds."]}}